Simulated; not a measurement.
{"formula": "TiRhGa5", "space_group": "P4/mmm", "property": "relaxed structure and formation energy", "method": {"name": "r²SCAN", "program": "dft", "known_error": "On alloys and other crystals with few anions or none in our tests, it missed measured formation enthalpies by 0.05 eV per atom and volumes by 1.5% on average. Its competing phases and elements may have used any of our builds. Put on one zero, their energies agreed within 0.13 meV per atom in nine of ten, but about one magnetic run in fifty ended in another state."}, "notes": ["A learned potential took the relaxation's first steps, and DFT finished it. No distortion of lower symmetry was looked for, except any that an order of spins or orbitals brings, so the crystal may be unstable against one.", "The hull is built from a list of measured and predicted phases of these elements, in the same method. Most of those were relaxed by a learned potential and then loosely by DFT, which in a few left the potential's cell as it was.", "In our tests the cohesive energies of 22 transition metals missed by 0.4 eV per atom on average, and a compound carries its elements' errors in proportion.", "The states at the Fermi level are averaged over about 0.1 eV.", "A label such as Ga1 counts that element's sites, in the structure's order.", "The formation energy is relative to ω-Ti (lower in r²SCAN than its usual form), fcc Rh and α-Ga.", "Our list of phases has no other structure of this formula, so none was compared."], "structure": {"cell": {"a": 4.132, "c": 6.538}, "sites": [["Ti", "1a", 0, 0, 0], ["Rh", "1b", 0, 0, 0.5], ["Ga", "1c", 0.5, 0.5, 0], ["Ga", "4i", 0, 0.5, 0.286]], "relaxed_in": "r²SCAN", "before_relaxation": {"source": "a calculated one from the Alexandria database", "space_group": "P4/mmm", "cell": {"a": 4.18, "c": 6.587}, "sites": [["Ti", "1a", 0, 0, 0], ["Rh", "1b", 0, 0, 0.5], ["Ga", "1c", 0.5, 0.5, 0], ["Ga", "4i", 0, 0.5, 0.2844]]}}, "values": {"formation_energy_eV_per_atom": -0.456, "energy_above_hull_meV_per_atom": 19, "cohesive_energy_eV_per_atom": 3.93, "band_gap_eV": 0.0, "states_at_fermi_level_per_eV_per_atom": 0.35, "unenhanced_sommerfeld_coefficient_mJ_per_K2_per_mol_of_atoms": 0.82, "density_g_per_cm3": 7.43, "volume_Å3_per_atom": 15.94, "magnetic_order": "none", "dimensions_of_bonding": 3, "is_polar": false, "nearest_neighbours_Å": {"Rh–Ga": 2.49, "Ga–Ga": 2.79, "Ti–Ga": 2.79}, "neighbours": {"Ti": "12 Ga (8 at 2.79 and 4 at 2.92 Å) and 2 Rh at 3.27 Å", "Rh": "8 Ga at 2.49 Å and 2 Ti at 3.27 Å", "Ga1": "8 Ga at 2.79 Å and 4 Ti at 2.92 Å [cuboctahedron]", "Ga2": "2 Rh at 2.49 Å (112° apart), 2 Ti at 2.79 Å and 7 Ga (2 at 2.79, 1 at 2.80 and 4 at 2.92 Å)"}, "lowest_mixture_of_other_formulas": [{"formula": "TiGa3", "space_group": "I4/mmm", "share_of_atoms": 0.571, "formation_energy_eV_per_atom": -0.397, "structure_is_from": "the Materials Project"}, {"formula": "RhGa2", "space_group": "Pnma", "share_of_atoms": 0.429, "formation_energy_eV_per_atom": -0.578, "structure_is_from": "OQMD"}], "energy_above_that_mixture_meV_per_atom": 19}, "notes_on_the_results": {"notes": ["The relaxed crystal is itself among the listed phases, one built by analogy.", "No lower state came from starting with parallel or opposed spins. The first, coarse run had moments, which died in the relaxation."]}, "run_times": {"relaxation_and_ground_state": ["The learned potential PET-MAD, first guess at the structure, which DFT may not use (7 atoms): 16 s on 4 vCPUs (AMD EPYC).", "r²SCAN single point, 10 runs: from 5 s (7 atoms, 294 k-points, light settings) to 26 s (14 atoms, 144 k-points, spin-polarised, light settings) on 4 vCPUs (AMD EPYC), summing to 2.2 min.", "r²SCAN relaxation, 2 runs (7 atoms, 384 k-points, spin-polarised, 5 steps): 9 to 10 s each on 16 vCPUs (AMD EPYC).", "r²SCAN single point with band energies (7 atoms, 384 k-points, bands at 186 k-points): 14 s on 4 vCPUs (AMD EPYC).", "Together these used 16 vCPU-minutes."]}}